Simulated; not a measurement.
{"material": "AlN with Li on 16.7% of the cation sites and V on 16.7% of the cation sites, stress-free", "series": ["AlN with 8 Li on cation sites and 8 X on cation sites, in a cell of 48 formula units, stress-free: the element X changes", "AlN with n Li on cation sites and n V on cation sites, in a cell of 48 formula units, stress-free: the number n changes"], "method": "Plane-wave PAW DFT in our DFT code, with static nuclei, in a neutral periodic cell of 48 formula units, Al32Li8V8N48. Structures were searched with the learned potential PET-MAD, which also proposed the steps, and relaxed on r²SCAN+rVV10's forces at the k-point (¼, ¼, ¼). Values in r²SCAN, PBEsol and LDA are each relaxed again in that functional, on its own lattice, and HSE06's are single points on the r²SCAN+rVV10 structures. Energies, gaps and charges are taken on four k-points that include Γ, after a search for lower electronic states, which also tries spin in the main method, and in the others if the gap is narrow. A gap is between the last filled and the first empty level there, a defect's included. The smooth cutoff is centred at 570 eV, or 510 eV in HSE06. The cell's size and c/a are free, and it keeps its hexagonal or cubic shape. The cations are in one fixed quasi-random arrangement. Coordinations are Hoppe's effective ones, with their weighted bond lengths. The layered structure is the wurtzite's own cell, relaxed with each column's mean buckling held at zero, so it needn't be a minimum. Rock salt and zinc blende have a quasi-random arrangement of their own. Two cells' levels are lined up by the mean electrostatic potential at their N atoms. There is no vibrational, surface or interface energy.", "known_errors": ["The checks against measurements give mean differences, for r²SCAN+rVV10 unless another method is named. Our marks were set beforehand. A value's is in brackets, and changes between compositions or stresses have to be within 50% of their size, with 80% going the right way.", "The lattice constant a, against AlScN and GaScN films: 0.8% off on 13 values (mark 1%); the changes are 31% off; 9 of 9 go the right way. This met our marks.", "The ratio c/a, against AlScN, AlBN, GaScN and ZnMgO films: 0.9% off on 20 values (mark 1.5%); the changes are 33% off; 12 of 12 go the right way. This met our marks.", "The HSE06 gap, against AlScN, AlBN, AlYN and ZnMgO films: 12% off on 13 values (mark 10%); the changes are 39% off; 7 of 8 go the right way. This missed our marks.", "The dopant's share past which rock salt is lower than wurtzite, against where it first appears in films: 33% off on 4 values (mark 25%). This missed our marks. It's 49% against 35 to 40% in AlScN, 37% against 58% in ZnMgO, and 19% against 30% in AlCrN.", "Other dopants weren't checked, nor the effects of vacancies or strain.", "VASP's r²SCAN+rVV10 differs by 1% on 7 energies (of 339 meV per formula unit on average).", "In undoped crystals, on 33 energies (of 350 meV per formula unit on average), the differences from the RPA are 3% for r²SCAN+rVV10, 5% for r²SCAN, 9% for PBEsol, 6% for LDA and 4% for HSE06.", "A doped cell's stress-free phases are searched twice, the second time harder. So a lower form may remain.", "Another quasi-random arrangement of the dopants changed 36 energies between phases by 5% on average, and 27 meV per formula unit at most."], "doubts": ["Some of these results are doubtful; see the notes after them."], "energy_over_the_wurtzite_phase_meV_per_formula_unit": {"layered hexagonal (held flat)": {"r²SCAN+rVV10": 26.3, "r²SCAN": 39.1, "PBEsol": 2.2, "LDA": -11.2, "HSE06": 53.7, "methods_agree_on_the_sign": "no"}, "rock salt": {"r²SCAN+rVV10": -0.9, "r²SCAN": 42.5, "PBEsol": -69.8, "LDA": -97.7, "HSE06": 31.7, "methods_agree_on_the_sign": "no"}, "zinc blende": {"r²SCAN+rVV10": 15.5, "r²SCAN": 16.4, "PBEsol": 12.6, "LDA": 15.6, "HSE06": 34.9, "methods_agree_on_the_sign": "yes"}}, "lowest_of_these": {"r²SCAN+rVV10": "rock salt or wurtzite (within 2 meV)", "r²SCAN": "wurtzite", "PBEsol": "rock salt", "LDA": "rock salt", "HSE06": "wurtzite"}, "changes": {"from": "AlN, stress-free", "the layered hexagonal (held flat) phase's energy over the wurtzite phase's, in meV per formula unit": {"r²SCAN+rVV10": -191.1, "r²SCAN": -188.3, "PBEsol": -182.5, "LDA": -192.4, "HSE06": -162.2, "methods_agree_on_the_sign": "yes"}, "the rock salt phase's energy over the wurtzite phase's, in meV per formula unit": {"r²SCAN+rVV10": -301.8, "r²SCAN": -299.7, "PBEsol": -278.5, "LDA": -291.7, "HSE06": -258.7, "methods_agree_on_the_sign": "yes"}, "the zinc blende phase's energy over the wurtzite phase's, in meV per formula unit": {"r²SCAN+rVV10": -32.4, "r²SCAN": -31.9, "PBEsol": -31.9, "LDA": -29.5, "HSE06": -17.4, "methods_agree_on_the_sign": "yes"}, "the wurtzite phase's gap, in eV": {"r²SCAN+rVV10": -4.84, "r²SCAN": -4.85, "PBEsol": -4.07, "LDA": -4.41, "HSE06": -4.97, "methods_agree_on_the_sign": "yes"}, "the wurtzite phase's last filled and first empty levels, in eV": {"HSE06": [2.1, -2.87]}}, "phases": {"wurtzite": {"search": "PET-MAD relaxed 75 starts, of which 72 kept this phase, and r²SCAN+rVV10 refined 2.", "r²SCAN+rVV10": {"a_A": 3.153, "c_A": 4.932, "c_over_a": 1.564, "mean_u": 0.3976, "least_and_most_buckling_of_a_column_A": [-0.09, 0.66], "volume_per_cation_site_A3": 21.23, "by_element": {"Al": {"coordination": 3.9, "bond_A": 1.883, "bader_charge_e": 2.5}, "Li": {"coordination": 3.6, "bond_A": 2.021, "bader_charge_e": 0.88}, "V": {"coordination": 3.7, "bond_A": 1.819, "bader_charge_e": 1.96}, "N": {"coordination": 3.7, "bond_A": 1.882, "bader_charge_e": -2.14}}, "moment_muB": 2.0}, "r²SCAN": {"a_A": 3.156, "c_A": 4.954}, "PBEsol": {"a_A": 3.161, "c_A": 4.928}, "LDA": {"a_A": 3.153, "c_A": 4.77}, "gap_eV": {"r²SCAN+rVV10": 0.05, "r²SCAN": 0.05, "PBEsol": 0.04, "LDA": 0.01, "HSE06": 0.66}}, "layered hexagonal (held flat)": {"r²SCAN+rVV10": {"a_A": 3.312, "c_A": 4.141, "c_over_a": 1.25, "mean_u": 0.5, "least_and_most_buckling_of_a_column_A": [0.0, 0.0], "volume_per_cation_site_A3": 19.67, "by_element": {"Al": {"coordination": 4.5, "bond_A": 1.933, "bader_charge_e": 2.52}, "Li": {"coordination": 4.8, "bond_A": 2.047, "bader_charge_e": 0.87}, "V": {"coordination": 4.3, "bond_A": 1.879, "bader_charge_e": 1.98}, "N": {"coordination": 4.5, "bond_A": 1.938, "bader_charge_e": -2.16}}, "moment_muB": 2.0}, "r²SCAN": {"a_A": 3.317, "c_A": 4.149}, "PBEsol": {"a_A": 3.322, "c_A": 4.135}, "LDA": {"a_A": 3.295, "c_A": 4.093}, "gap_eV": {"r²SCAN+rVV10": 0.05, "r²SCAN": 0.05, "PBEsol": 0.02, "LDA": 0.02, "HSE06": 0.82}, "last_filled_and_first_empty_levels'_shifts_from_the_wurtzite_phase_eV": {"HSE06": [-0.28, -0.13]}}, "rock salt": {"search": "PET-MAD relaxed 51 starts, of which 51 kept this phase, and r²SCAN+rVV10 refined 2.", "r²SCAN+rVV10": {"a_A": 4.065, "volume_per_cation_site_A3": 16.79, "by_element": {"Al": {"coordination": 5.8, "bond_A": 2.016, "bader_charge_e": 2.54}, "V": {"coordination": 4.3, "bond_A": 1.891, "bader_charge_e": 2.02}, "Li": {"coordination": 5.9, "bond_A": 2.101, "bader_charge_e": 0.88}, "N": {"coordination": 5.6, "bond_A": 2.01, "bader_charge_e": -2.17}}}, "r²SCAN": {"a_A": 4.071}, "PBEsol": {"a_A": 4.069}, "LDA": {"a_A": 4.032}, "gap_eV": {"r²SCAN+rVV10": 0.57, "r²SCAN": 0.59, "PBEsol": 0.38, "LDA": 0.33, "HSE06": 1.27}, "last_filled_and_first_empty_levels'_shifts_from_the_wurtzite_phase_eV": {"HSE06": [-0.49, 0.11]}}, "zinc blende": {"search": "PET-MAD relaxed 51 starts, of which 51 kept this phase, and r²SCAN+rVV10 refined 2.", "r²SCAN+rVV10": {"a_A": 4.402, "volume_per_cation_site_A3": 21.32, "by_element": {"Al": {"coordination": 3.8, "bond_A": 1.881, "bader_charge_e": 2.49}, "V": {"coordination": 3.8, "bond_A": 1.809, "bader_charge_e": 1.97}, "Li": {"coordination": 3.7, "bond_A": 2.014, "bader_charge_e": 0.87}, "N": {"coordination": 3.7, "bond_A": 1.88, "bader_charge_e": -2.13}}}, "r²SCAN": {"a_A": 4.409}, "PBEsol": {"a_A": 4.408}, "LDA": {"a_A": 4.37}, "gap_eV": {"r²SCAN+rVV10": 0.24, "r²SCAN": 0.25, "PBEsol": 0.19, "LDA": 0.18, "HSE06": 0.82}, "last_filled_and_first_empty_levels'_shifts_from_the_wurtzite_phase_eV": {"HSE06": [-0.12, 0.04]}}}, "r²SCAN+rVV10_structure_of_the_wurtzite_phase": {"cell_A": [[9.458, 0.0, 0.0], [0.0, 10.921, 0.0], [0.0, 0.0, 9.864]], "fractional_positions": {"Al": "0.9835 0.0016 0.0076; 0.1669 0.2485 0.0113; 0.0087 0.1653 0.2579; 0.9987 0.9999 0.5104; 0.1739 0.2448 0.5115; 0.0070 0.1658 0.7562; 0.1673 0.4091 0.7494; 0.9911 0.6676 0.2548; 0.1652 0.9242 0.2524; 0.0049 0.4979 0.5094; 0.9954 0.6654 0.7485; 0.1704 0.9153 0.7648; 0.3302 0.1670 0.2573; 0.5022 0.4126 0.2530; 0.4991 0.2440 0.5181; 0.3328 0.5043 0.0023; 0.4858 0.7573 0.9004; 0.4985 0.9268 0.2773; 0.5077 0.7454 0.5085; 0.5200 0.9195 0.6987; 0.8348 0.2462 0.9987; 0.6612 0.1639 0.2528; 0.6781 0.0051 0.4952; 0.8362 0.2424 0.5097; 0.6665 0.1655 0.7540; 0.8358 0.4127 0.7489; 0.6614 0.5072 0.9940; 0.8270 0.9235 0.2500; 0.6672 0.4981 0.5097; 0.8310 0.7550 0.5045; 0.6794 0.6612 0.7521; 0.8382 0.9196 0.7640", "Li": "0.1700 0.4109 0.2523; 0.3380 0.0072 0.0081; 0.3347 0.0065 0.4798; 0.3435 0.1637 0.7584; 0.5090 0.4114 0.7486; 0.3277 0.6614 0.7269; 0.6477 0.9978 0.9963; 0.8115 0.7612 0.9986", "V": "0.9980 0.4992 0.0009; 0.1610 0.7484 0.0074; 0.1632 0.7503 0.5033; 0.4992 0.2556 0.9950; 0.3370 0.6700 0.2402; 0.3302 0.4937 0.5035; 0.8356 0.4108 0.2548; 0.6676 0.6690 0.2426", "N": "0.9972 0.0007 0.1990; 0.1655 0.2421 0.1957; 0.0024 0.1644 0.4486; 0.1699 0.4203 0.4541; 0.0120 0.9997 0.6996; 0.1593 0.2517 0.6976; 0.0026 0.1681 0.9492; 0.1649 0.4213 0.9497; 0.9838 0.5064 0.1861; 0.1581 0.7502 0.1992; 0.9989 0.6634 0.4458; 0.1513 0.9002 0.4456; 0.0029 0.4998 0.6991; 0.1519 0.7556 0.6796; 0.0112 0.6560 0.9425; 0.1416 0.8961 0.9547; 0.3330 0.9972 0.2205; 0.5012 0.2522 0.1930; 0.3365 0.1816 0.4439; 0.5019 0.4199 0.4443; 0.3526 0.9698 0.7701; 0.5133 0.2443 0.6978; 0.3420 0.1882 0.9629; 0.4961 0.4215 0.9654; 0.3501 0.5153 0.1982; 0.5025 0.7526 0.2281; 0.3317 0.6660 0.4438; 0.5130 0.9107 0.4725; 0.3241 0.4918 0.6745; 0.5150 0.7431 0.6984; 0.3217 0.6714 0.9557; 0.4607 0.9247 0.8875; 0.6597 0.0006 0.2151; 0.8350 0.2534 0.1953; 0.6711 0.1730 0.4423; 0.8399 0.4144 0.4400; 0.6881 0.0052 0.6851; 0.8399 0.2484 0.6999; 0.6647 0.1820 0.9473; 0.8351 0.4202 0.9474; 0.6750 0.4976 0.1971; 0.8245 0.7499 0.2109; 0.6713 0.6614 0.4409; 0.8408 0.9159 0.4432; 0.6876 0.5034 0.6918; 0.8381 0.7524 0.6949; 0.6458 0.6659 0.9424; 0.8319 0.9252 0.9462"}}, "notes_on_the_results": {"doubts": ["The search for electronic states lowered the wurtzite phase by 0.47 eV a cell in r²SCAN+rVV10, 0.49 eV a cell in r²SCAN, 0.17 eV a cell in PBEsol, 0.06 eV a cell in LDA and 1.12 eV a cell in HSE06. The lower energy is used, but the atoms weren't relaxed again in that state.", "In r²SCAN+rVV10 the wurtzite phase has almost no gap, for which these k-points are few.", "The search for electronic states lowered the layered phase by 0.41 eV a cell in r²SCAN+rVV10, 0.41 eV a cell in r²SCAN, 0.04 eV a cell in PBEsol and 1.28 eV a cell in HSE06. The lower energy is used, but the atoms weren't relaxed again in that state.", "In the layered phase our DFT code warned of changed_order.", "In r²SCAN+rVV10 the layered phase has almost no gap, for which these k-points are few.", "In the r²SCAN+rVV10 relaxation's own k-point and electronic state, the layered phase lies at 23.3 meV per formula unit, and not 26.3.", "In the r²SCAN+rVV10 relaxation's own k-point and electronic state, the rock salt phase lies at -10.7 meV per formula unit, and not -0.9.", "In the zinc blende phase our DFT code warned of lower_magnetic_state.", "In the r²SCAN+rVV10 relaxation's own k-point and electronic state, the zinc blende phase lies at 5.0 meV per formula unit, and not 15.5."]}, "run_times": ["one phase's search with PET-MAD, and its r²SCAN+rVV10 relaxations in our DFT code, 6 runs (96 atoms): 137 to 507 s each on 8 vCPUs (AMD EPYC, Intel Xeon).", "one route's r²SCAN+rVV10 relaxations and elastic bands in our DFT code, with starts and steps from PET-MAD (96 atoms): 519 s on 8 vCPUs (AMD EPYC).", "r²SCAN+rVV10 single points in our DFT code, with a search for lower electronic states and Bader charges (96 atoms): 4,207 s on 8 vCPUs (Intel Xeon).", "the phases, bands and saddle relaxed again in r²SCAN, in our DFT code, with steps from PET-MAD (96 atoms): 208 s on 8 vCPUs (Intel Xeon).", "r²SCAN single points in our DFT code, with a search for lower electronic states (96 atoms): 1,734 s on 8 vCPUs (AMD EPYC).", "the phases, bands and saddle relaxed again in PBEsol, in our DFT code, with steps from PET-MAD (96 atoms): 484 s on 8 vCPUs (Intel Xeon).", "PBEsol single points in our DFT code, with a search for lower electronic states (96 atoms): 757 s on 8 vCPUs (Intel Xeon).", "the phases, bands and saddle relaxed again in LDA, in our DFT code, with steps from PET-MAD (96 atoms): 832 s on 8 vCPUs (Intel Xeon).", "LDA single points in our DFT code, with a search for lower electronic states (96 atoms): 542 s on 8 vCPUs (AMD EPYC).", "HSE06 single points in our DFT code, with a search for lower electronic states (96 atoms): 203 s on one H100."]}